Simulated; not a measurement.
{"material": "amorphous SiO₂/largely crystalline HfO₂ with an oxide layer of 75% Nb and 25% Sn", "family": "dipole layers between amorphous silica and largely crystalline hafnia", "design": {"dopant": "Nb", "codopant": "Sn", "share": 25}, "added_cations_1e14_per_cm2": {"Nb": 5.44, "Sn": 1.81}, "method": "Learned potentials made this structure. NEP89 quenched the two films, and PET-MAD relaxed them, and then, with every mass set to 25 u, melted the middle of the stack at 5000 K, held it at 3200 K for 4.5 ps, cooled it to 1400 K in 9 ps and then to 100 K, and relaxed it. r²SCAN at 500 eV (PAW, Γ point, dipole correction) then relaxed it for up to 12 steps, towards 0.12 eV/Å. Atoms tagged 0 stayed where the potentials put them, and those tagged 2 moved as one body. The undoped stacks' and crystalline oxides' values were calculated beforehand in the DFT code, with the same PAW files. A threshold shift is the vacuum step of a blank, which is the same stack with a layer of HfO₂, less this stack's.", "check_against_measurements": "This method missed its check: for six elements, differences between mean shifts were 0.32 V off, where 0.25 was allowed and predicting no change gives 0.44. That supports a large change's direction, and not its size. The other quantities are unchecked. No measured shift was compared for Nb. No measured shift was compared for Sn.", "limits": "There is no silicon channel, gate metal or fixed charge, and the layer was put at the interface by hand. The potentials have no explicit long-range electrostatics. PET-MAD's energies favour large dipoles more than r²SCAN's do, so it probably exaggerates differences between layers. The slab's free faces can set its gap. The melt's height is fixed by an assumed volume for each oxide, which the added thickness mostly repeats.", "note": "This is one small glass. Its step scatters from glass to glass by 0.6 to 1.2 V, depending on the layer, so only the mean of many is a prediction. A state's shares are as the DFT code divides it among the atoms, and another division would give other shares.", "zero_of_the_shifts": "The blank only adds HfO₂ to HfO₂, which should shift nothing, yet its vacuum step lies 0.26 ± 0.05 V from that of the stack with no layer, for an unknown cause. So the zero of these shifts is unsure by about that much, and those from the blank were mostly more negative than the measured ones. This layer's mean shift is negative from the blank and positive from the stack with no layer, so the calculation doesn't show which way it moves a threshold.", "threshold_shift_of_all_cells_V": {"mean": -0.261, "standard_error": 0.077, "cells": 123, "mean_from_the_stack_with_no_layer": 0.012}, "r2SCAN": {"vacuum_step_hafnia_less_silica_eV": -0.777, "slab_gap_eV": 2.64, "highest_filled_state_shares": {"Si": 0.0, "O": 0.95, "Hf": 0.05, "Nb": 0.0, "Sn": 0.0}, "lowest_empty_state_shares": {"Si": 0.01, "O": 0.34, "Hf": 0.0, "Nb": 0.64, "Sn": 0.0}, "threshold_shift_V": -1.315, "largest_force_left_eV_per_angstrom": 0.208, "dopants": {"Nb": {"effective_coordination_number": 4.4, "oxygen_bond_angstrom": 1.899, "share_of_its_oxygens_on_Si": 0.19, "share_of_its_oxygens_on_Hf": 0.62}, "Sn": {"effective_coordination_number": 4.96, "oxygen_bond_angstrom": 2.027, "share_of_its_oxygens_on_Si": 0.33, "share_of_its_oxygens_on_Hf": 0.56}}, "Si_O_Si_bridges": 43, "oxygens_on_one_Si": 10, "O_O_bonds": 0}, "structure_from_the_learned_potentials": {"cell_angstrom": [10.5, 10.5, 30.0], "elements": "Si O Si Si Si O O O O Si O O Si O O O O O Si O O Si O O Si Si O Si O Si O O O O Si O O Si O Si O O O Si Si O Si Si Si O Si O O O Si O O O O O O O O Si O O O O O Si O O O Hf Hf Hf Hf Hf Hf O Hf O Hf O O O O O Hf Hf O O O O Hf O O O Hf O O O O O Hf O O O O Hf Hf Hf Hf O O O O O O O O Hf O Hf O O O Hf O O O O Hf O O O O Hf O Hf O O Hf O Nb O O Nb O Nb O O Nb O O O O O O O O Nb Sn O O Nb O O O Sn O", "tags": "111101100011101111100011001001100010010001111001001111000110010000110111121221211111212122211222211112121211212212112211112112211122112222221222111111111111111111111111111", "positions_angstrom": [[8.553, 8.774, 12.052], [9.326, 10.182, 12.194], [5.653, 8.946, 11.328], [2.671, 7.92, 9.512], [8.864, 7.868, 6.57], [10.22, 2.193, 12.046], [2.051, 7.809, 11.02], [5.533, 2.681, 6.907], [7.373, 4.471, 6.267], [2.384, 2.802, 9.123], [5.519, 3.634, 20.619], [9.225, 4.012, 10.498], [4.882, 4.7, 12.138], [10.433, 10.126, 8.798], [5.232, 10.443, 10.806], [8.793, 1.174, 10.046], [8.752, 8.193, 10.56], [3.242, 1.609, 9.89], [7.664, 7.516, 9.558], [9.747, 3.645, 5.619], [7.304, 3.575, 8.712], [9.928, 2.061, 5.999], [4.312, 8.382, 12.073], [9.293, 7.662, 13.054], [4.35, 5.27, 9.027], [6.373, 3.944, 7.418], [3.297, 9.412, 9.459], [0.784, 9.171, 7.786], [3.167, 4.187, 8.908], [2.716, 8.349, 12.426], [0.404, 4.829, 12.236], [6.188, 0.344, 5.889], [8.029, 0.079, 7.734], [1.421, 7.861, 8.472], [0.079, 3.55, 11.234], [2.064, 2.247, 7.66], [4.922, 0.519, 8.241], [6.554, 2.383, 13.321], [10.311, 8.581, 6.649], [8.949, 4.845, 6.4], [3.718, 6.763, 9.107], [8.974, 4.22, 16.707], [6.952, 8.961, 12.336], [8.454, 4.59, 9.235], [4.151, 0.284, 9.625], [1.906, 10.106, 7.103], [2.13, 1.106, 6.526], [8.995, 1.187, 11.665], [5.07, 1.144, 6.741], [5.334, 5.141, 7.759], [4.772, 0.893, 15.354], [7.537, 1.709, 16.419], [5.746, 1.175, 14.092], [7.701, 5.922, 9.742], [7.746, 10.481, 6.128], [3.649, 1.097, 5.943], [9.071, 6.394, 5.895], [4.939, 4.965, 10.517], [5.606, 3.235, 12.348], [9.815, 1.931, 7.628], [0.899, 1.515, 5.528], [7.176, 3.384, 14.436], [9.45, 4.824, 7.957], [9.256, 0.728, 8.567], [8.181, 7.773, 8.055], [7.981, 8.925, 5.689], [1.549, 6.241, 17.372], [7.671, 1.677, 12.406], [8.751, 1.072, 5.411], [2.225, 0.404, 14.135], [6.203, 8.092, 10.022], [1.161, 3.194, 10.104], [8.942, 8.913, 20.615], [7.13, 9.099, 24.16], [3.224, 3.574, 14.705], [8.88, 6.515, 23.061], [5.378, 1.263, 23.058], [3.562, 4.911, 20.449], [5.378, 6.513, 23.062], [0.175, 8.518, 18.764], [7.344, 10.293, 17.199], [2.116, 9.781, 12.934], [7.283, 10.203, 20.478], [5.342, 6.182, 20.944], [1.877, 10.394, 24.529], [5.341, 10.38, 16.524], [0.133, 5.106, 22.582], [1.843, 6.237, 20.742], [0.129, 9.102, 24.16], [1.878, 6.513, 23.065], [0.126, 10.356, 22.576], [0.899, 0.56, 18.585], [3.776, 0.996, 18.998], [3.627, 10.351, 22.574], [0.129, 3.85, 24.162], [7.13, 2.376, 22.77], [1.876, 2.7, 24.586], [1.802, 3.663, 20.662], [8.91, 7.401, 19.233], [4.163, 7.815, 14.72], [2.163, 8.818, 17.059], [8.88, 7.951, 24.588], [5.43, 7.381, 17.066], [5.378, 10.392, 24.531], [5.485, 7.419, 19.191], [0.13, 7.632, 22.77], [10.263, 5.93, 14.942], [10.164, 5.782, 18.87], [8.877, 10.392, 24.535], [3.768, 10.04, 20.456], [8.88, 1.264, 23.06], [3.629, 9.099, 24.159], [0.173, 10.11, 20.358], [1.879, 7.953, 24.589], [1.986, 8.985, 20.528], [8.896, 6.224, 20.995], [7.131, 10.349, 22.575], [3.628, 7.626, 22.773], [5.661, 5.926, 12.841], [8.961, 0.867, 20.888], [3.861, 8.746, 18.771], [7.233, 4.835, 20.533], [0.128, 2.384, 22.768], [2.02, 2.16, 19.251], [4.817, 4.626, 15.484], [7.13, 7.626, 22.771], [8.876, 5.142, 24.532], [2.073, 7.55, 18.99], [1.849, 1.01, 20.932], [6.719, 0.924, 18.85], [5.379, 2.7, 24.585], [3.625, 5.099, 22.579], [0.022, 4.7, 20.486], [5.396, 1.048, 20.941], [7.126, 5.1, 22.577], [3.628, 2.377, 22.771], [5.377, 5.141, 24.534], [3.627, 3.848, 24.162], [8.88, 2.7, 24.588], [1.876, 1.265, 23.057], [5.509, 8.956, 20.649], [5.379, 7.951, 24.585], [7.129, 3.848, 24.16], [1.879, 5.143, 24.541], [7.327, 3.496, 16.36], [0.761, 3.498, 18.286], [3.566, 10.351, 14.937], [0.456, 4.833, 17.018], [7.16, 6.207, 19.085], [0.5, 9.826, 16.793], [10.364, 8.565, 15.574], [3.676, 3.416, 18.958], [0.276, 6.391, 13.306], [1.57, 4.083, 15.671], [8.819, 3.693, 20.405], [3.453, 4.512, 12.917], [7.552, 9.084, 15.524], [4.168, 2.228, 15.949], [1.094, 0.398, 15.323], [3.742, 6.253, 18.994], [8.772, 7.179, 17.195], [5.305, 2.3, 19.276], [4.068, 8.706, 16.495], [6.34, 3.467, 18.049], [1.922, 7.242, 13.407], [8.612, 7.594, 15.491], [9.292, 10.36, 17.314], [7.237, 8.876, 18.725], [2.536, 1.901, 13.701], [5.44, 6.339, 14.798], [7.394, 6.207, 15.039]]}, "structure_after_r2SCAN": {"cell_angstrom": [10.5, 10.5, 30.0], "elements": "Si O Si Si Si O O O O Si O O Si O O O O O Si O O Si O O Si Si O Si O Si O O O O Si O O Si O Si O O O Si Si O Si Si Si O Si O O O Si O O O O O O O O Si O O O O O Si O O O Hf Hf Hf Hf Hf Hf O Hf O Hf O O O O O Hf Hf O O O O Hf O O O Hf O O O O O Hf O O O O Hf Hf Hf Hf O O O O O O O O Hf O Hf O O O Hf O O O O Hf O O O O Hf O Hf O O Hf O Nb O O Nb O Nb O O Nb O O O O O O O O Nb Sn O O Nb O O O Sn O", "tags": "111101100011101111100011001001100010010001111001001111000110010000110111121221211111212122211222211112121211212212112211112112211122112222221222111111111111111111111111111", "positions_angstrom": [[8.731, 8.74, 11.989], [9.564, 10.116, 12.098], [5.807, 8.964, 11.271], [2.681, 7.92, 9.5], [8.864, 7.868, 6.57], [10.283, 2.203, 12.051], [2.106, 7.738, 11.024], [5.533, 2.681, 6.907], [7.373, 4.471, 6.267], [2.384, 2.802, 9.123], [6.294, 3.47, 20.288], [9.222, 3.993, 10.509], [5.221, 4.741, 12.035], [10.433, 10.126, 8.798], [5.279, 10.445, 10.796], [8.84, 1.179, 10.05], [8.89, 8.127, 10.509], [3.254, 1.615, 9.894], [7.742, 7.493, 9.554], [9.747, 3.645, 5.619], [7.304, 3.575, 8.712], [9.928, 2.061, 5.999], [4.507, 8.253, 11.927], [9.513, 7.617, 12.95], [4.35, 5.27, 9.027], [6.373, 3.944, 7.418], [3.291, 9.42, 9.487], [0.784, 9.171, 7.786], [3.167, 4.187, 8.908], [2.955, 8.263, 12.356], [0.635, 4.83, 12.029], [6.188, 0.344, 5.889], [8.029, 0.079, 7.734], [1.421, 7.861, 8.472], [0.105, 3.528, 11.177], [2.064, 2.247, 7.66], [4.922, 0.519, 8.241], [6.878, 2.501, 13.208], [10.311, 8.581, 6.649], [8.949, 4.845, 6.4], [3.718, 6.763, 9.107], [9.625, 4.131, 16.551], [7.131, 8.984, 12.256], [8.461, 4.573, 9.238], [4.167, 0.287, 9.638], [1.906, 10.106, 7.103], [2.13, 1.106, 6.526], [9.134, 1.119, 11.651], [5.07, 1.144, 6.741], [5.334, 5.141, 7.759], [5.017, 0.929, 15.323], [8.236, 1.593, 16.007], [5.881, 1.634, 14.161], [7.729, 5.908, 9.751], [7.746, 10.481, 6.128], [3.649, 1.097, 5.943], [9.071, 6.394, 5.895], [5.078, 5.024, 10.438], [6.061, 3.332, 12.118], [9.815, 1.931, 7.628], [0.899, 1.515, 5.528], [7.772, 3.458, 14.158], [9.45, 4.824, 7.957], [9.256, 0.728, 8.567], [8.181, 7.773, 8.055], [7.981, 8.925, 5.689], [2.274, 6.22, 16.839], [7.78, 1.43, 12.427], [8.751, 1.072, 5.411], [2.648, 0.356, 13.942], [6.315, 8.144, 9.952], [1.097, 3.126, 9.999], [9.595, 8.791, 20.294], [7.854, 8.923, 23.817], [3.593, 3.446, 14.514], [9.604, 6.338, 22.718], [6.102, 1.087, 22.716], [4.277, 4.775, 20.133], [6.102, 6.336, 22.72], [0.772, 8.506, 18.407], [7.92, 10.238, 16.854], [2.394, 9.714, 12.798], [7.945, 10.06, 20.134], [6.05, 6.021, 20.581], [2.601, 10.218, 24.187], [5.827, 10.375, 16.291], [0.857, 4.93, 22.239], [2.581, 6.068, 20.496], [0.853, 8.925, 23.818], [2.602, 6.337, 22.723], [0.849, 10.179, 22.234], [1.496, 0.546, 18.277], [4.462, 0.862, 18.683], [4.351, 10.174, 22.232], [0.853, 3.673, 23.82], [7.854, 2.2, 22.428], [2.6, 2.523, 24.244], [2.531, 3.487, 20.381], [9.572, 7.307, 18.937], [4.605, 7.712, 14.548], [2.699, 8.784, 16.809], [9.604, 7.774, 24.245], [5.983, 7.234, 16.73], [6.102, 10.215, 24.189], [6.138, 7.278, 18.864], [0.854, 7.456, 22.428], [10.65, 5.845, 14.641], [11.192, 5.946, 18.69], [9.601, 10.216, 24.193], [4.393, 9.884, 20.113], [9.604, 1.088, 22.718], [4.353, 8.923, 23.816], [0.832, 10.036, 20.002], [2.602, 7.777, 24.246], [2.619, 8.82, 20.141], [9.589, 6.084, 20.643], [7.855, 10.173, 22.232], [4.352, 7.449, 22.431], [6.04, 5.922, 12.764], [9.636, 0.741, 20.543], [4.508, 8.608, 18.415], [7.98, 4.705, 20.19], [0.852, 2.207, 22.425], [2.712, 2.054, 18.89], [5.189, 4.442, 15.265], [7.854, 7.45, 22.429], [9.6, 4.965, 24.19], [2.6, 7.333, 18.668], [2.583, 0.847, 20.572], [7.404, 0.822, 18.526], [6.103, 2.523, 24.242], [4.349, 4.922, 22.236], [0.806, 4.571, 20.16], [6.09, 0.886, 20.604], [7.85, 4.924, 22.234], [4.352, 2.2, 22.429], [6.101, 4.964, 24.192], [4.351, 3.672, 23.82], [9.604, 2.524, 24.246], [2.6, 1.089, 22.714], [6.159, 8.804, 20.304], [6.103, 7.774, 24.243], [7.853, 3.671, 23.818], [2.602, 4.966, 24.199], [8.024, 3.394, 16.073], [1.48, 3.572, 18.064], [4.035, 10.293, 14.662], [1.056, 4.864, 16.757], [7.85, 6.078, 18.735], [1.004, 9.692, 16.533], [10.825, 8.502, 15.27], [4.392, 3.303, 18.671], [0.612, 6.414, 13.046], [1.909, 3.996, 15.348], [9.579, 3.614, 19.928], [3.808, 4.47, 12.783], [8.025, 8.881, 15.307], [4.13, 2.049, 16.012], [1.55, 0.376, 15.136], [4.357, 6.134, 18.684], [9.575, 6.902, 16.914], [5.979, 2.15, 18.978], [4.602, 8.643, 16.275], [6.944, 3.281, 17.644], [2.3, 7.128, 13.367], [9.094, 7.397, 15.268], [9.825, 10.255, 17.139], [7.864, 8.736, 18.37], [2.955, 1.823, 13.421], [5.854, 6.205, 14.761], [7.836, 6.01, 15.001]]}, "run_times": ["melt and quench of 2 cells with the learned potential PET-MAD, 64 runs (171 atoms): 3,361 to 6,929 s each on 4 vCPUs (AMD EPYC, Intel Xeon).", "r²SCAN relaxation, 128 runs (171 atoms): 155 to 892 s each on 16 vCPUs (AMD EPYC, Intel Xeon).", "HSE06 single point, 4 runs (171 atoms): 633 to 824 s each on 16 vCPUs (AMD EPYC, Intel Xeon)."]}